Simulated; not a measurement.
{"formula": "Co2Al9", "space_group": "P2_1/c", "property": "pair of antisites", "of": {"defect": "Al and Co on each other's sites", "charge": 0}, "method": {"name": "r²SCAN supercell, relaxed in a fixed cell", "program": "dft", "known_error": "It wasn't checked against measurement; in seven tests a larger cell changed it by up to 0.34 eV, and may change it by more where the two atoms aren't neighbours or leave their sites."}, "notes": ["Two nearby atoms of unlike elements, from among Al and Co, were exchanged in a supercell of 88 atoms that repeats every 11.8 Å, and all atoms were relaxed in the fixed cell.", "An element's sites are numbered in the order in which the structure lists them."], "structure": {"cell": {"a": 6.144, "b": 6.234, "c": 8.472, "beta": 95.1}, "sites": [["Co", "4e", 0.2636, 0.1178, 0.8335], ["Al", "2a", 0, 0, 0], ["Al", "4e", 0.0874, 0.7101, 0.2297], ["Al", "4e", 0.2159, 0.1142, 0.5435], ["Al", "4e", 0.3905, 0.6916, 0.4972], ["Al", "4e", 0.4068, 0.0362, 0.2671]], "relaxed_in": "r²SCAN", "starting_structure": "a calculated one from the Materials Project"}, "values": {"energy_to_exchange_two_nearby_atoms_eV": 2.23}, "ground_state": {"method": "r²SCAN", "program": "dft", "energy_above_hull_meV_per_atom": 0, "magnetic_order": "none"}, "notes_on_the_results": {"notes": ["The cheapest pair is Al1–Co (2.36 Å), whose exchange takes 2.23 eV.", "The mean distance to the atoms that were nearest to each site goes from 2.36 to 2.55 Å with Co on Al1's site and from 2.44 to 2.60 Å with Al on Co's site. The distances that shorten by 0.4 Å or more, to under 3.6 Å, are 1 Al–Al from 3.70 to 3.18 Å and 2 Al–Al from 3.89 to 3.40 Å.", "A learned potential (PET-OMat) gave DFT its first guesses, and found no other low minimum by pushing the atoms around this pair, leaving aside any in which it goes back. Also relaxed: Al3–Co (2.45 Å), 0.19 eV higher; Al4–Co (2.46 Å), 0.20 eV higher; Al2–Co (2.43 Å), 0.33 eV higher; Al3–Co (2.48 Å), 0.40 eV higher; Al4–Co (2.50 Å), 0.44 eV higher; Al5–Co (2.41 Å), 0.51 eV higher; Al2–Co (2.44 Å), 0.54 eV higher; Al5–Co (2.46 Å), 0.96 eV higher."]}, "run_times": {"this_property": ["The learned potential PET-OMat, relaxations of a supercell with an antisite pair (88 atoms, 9 defect positions): 49 s on 16 vCPUs (AMD EPYC).", "r²SCAN relaxation in a fixed cell, 12 runs (88 atoms, 16 k-points): from 8.6 min (4 steps) to 28 min (spin-polarised, 4 steps) on 16 vCPUs, summing to 2.6 h.", "r²SCAN single point, 17 runs: from 38 s (22 atoms, 500 k-points) to 20 min (88 atoms, 5×5×5 k-mesh) on 16 vCPUs, summing to 2.4 h.", "r²SCAN single point (22 atoms, 64 k-points): 23 s on 4 vCPUs (Intel Xeon).", "Together these used 81 vCPU-hours.", "Its runs, timed or not, include those on the perfect crystal."]}}